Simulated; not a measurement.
{"step": "TiBr* + H* → Ti* + HBr*", "face": "C49-TiSi₂(021)", "about": "Part of a network of reactions for the thermal atomic layer deposition of TiSi2 on itself. The slab was cut from the crystal at rev-vdW-DF2's lattice (a = 3.537, b = 13.585, c = 3.572 Å), and is 8.6 Å thick, with its lowest 56% of atoms held and Si outermost. In rev-vdW-DF2 it had the lowest surface energy, by only 0.1%, of 34 endings of 9 low-index faces that aren't polar, each in its smallest cell, at chemical potentials midway between those of the film's equilibria with its two neighbouring solids. In rev-vdW-DF2's tests of this slab with Cl, CO and an adatom, a finer k-mesh than the energies' moved an energy of adsorption by up to 0.010 eV (0.7%), a wider cell (where the site was the same) by 0.01 eV (0.8%), and more held layers by 0.04 eV (3.3%), where the percentages are of those energies' mean size. By rev-vdW-DF2's static energies this ending would take up more Si even at the film's Si-poor limit, so a lone fragment here binds to a face that would probably be partly covered. The solid TiSi2 of a cycle's reactions is the usual form, against which this one's static energy is -0.015 eV an atom in rev-vdW-DF2. The film is taken to be this form of the crystal, though it may grow in another, or be amorphous.", "method": "Plane-wave PAW DFT in our DFT code. rev-vdW-DF2 made the structures and vibrations, from starts that learned potentials proposed, and r²SCAN+rVV10, optB88-vdW and RPBE are single points on those structures. optB88-vdW is close kin to rev-vdW-DF2, so their agreement shows little, and RPBE has no dispersion, so it binds large fragments too weakly. A star marks what is adsorbed. Each fragment is alone in its cell on a clean face, where a film that grows is crowded and rough. Energies are electronic, with no zero-point energy unless they say so. The slab is Ti30Si60, with its lowest 50 atoms held, in a cell of 1.36 nm² by 30 Å, with a dipole correction. Its k-mesh is 2×2 shifted for structures and 3×3 for energies, which are extrapolated from a Gaussian smearing of 0.2 eV. Each energy had a search for lower electronic states. rev-vdW-DF2's also tested for a magnet, and the other methods have spin only where it found one. Wavenumbers are with the slab held still, so by the reduced mass the stretch of a bond to one of its atoms is too low, by up to about half where that atom is much the lighter. Reactants and products are each at their lowest found, and apart, from runs that aren't among those timed here. Atoms count as bonded within 1.22 times the sum of their covalent radii plus 0.1 Å, and hollows of different stacking aren't told apart.", "search": "The learned potential PET-MAD began 18 scans and 40 guesses with the bonds half made, and refined the lowest. DFT tried 1 of the lowest paths, and a lower one may exist. Moves between sites and conformers are taken to be faster than the step. One calculator jumped between all these structures, which is the likely cause of any warning on its trajectory's energy.", "known_errors": ["Against 15 barriers of small molecules on Ru, Rh, Ir and NiAl, derived from measurements (three are those of functionals that match molecular beams, one of them RPBE), the mean absolute error was 0.41 eV (46% of the mean size) in rev-vdW-DF2, 0.50 (55%) in r²SCAN+rVV10, 0.35 (39%) in optB88-vdW and 0.16 (18%) in RPBE. On average rev-vdW-DF2 put the 7 from the gas 0.56 eV (77%) too low, the 5 splittings on the surface 0.29 eV (31%) too low and the 3 recombinations 0.28 eV (22%) too high. In rev-vdW-DF2, 29 differences between them of over 0.2 eV (0.87 on average) were 58% off, and 86% had the right sign. So rev-vdW-DF2 missed our pass mark (0.2 eV and 25%, with differences under 50% off and 85% right in sign). RPBE met it. Trends between faces are barely tested. No measured case had a halogen, a precursor or a large ligand, or was on Mo or a silicide.", "In all 26 whole reactions that were checked against tabulated enthalpies (of metal halides, carbonyls and RuO₄), all four methods put the way from the gaseous precursor to the film too far uphill, by a mean 1.6 to 1.9 eV a molecule (47% to 57% of the mean size). Their spread doesn't show this error, and how it's shared among the steps is unknown.", "A random 162 steps were searched again on PET-MAD alone, about three times as hard and from another seed. In rev-vdW-DF2 its top was over 0.1 eV lower (about 14% of a typical barrier) in 24, and that much higher in 11. Only 10 of the lower ones were converged saddles that lead to the products, and those were at most 0.5 eV lower.", "As a test of the program alone, VASP made r²SCAN+rVV10 single points on the same structures for 1099 steps of smaller fragments without spin. Its barriers differed from our DFT code's by a mean 0.004 eV (0.6% of their mean size), and by at most 0.03."], "outcome": "On the lowest proposed path DFT couldn't converge this step's saddle, so the barrier is only an estimate, which may be too high or too low. The top is no stationary point: DFT relaxed it with its reacting coordinates held where PET-MAD's path was highest, and with springs on any other bond within the adsorbate that was about to part. ", "reaction_energy_eV": {"rev-vdW-DF2": 2.38, "r²SCAN+rVV10": 2.57, "optB88-vdW": 2.41, "RPBE": 2.26, "range": "0.31 eV, 13% of their mean size (0.19 eV without RPBE)", "signs": "agree"}, "in_rev-vdW-DF2": {"apart": {"TiBr*": "Ti to 4 Si and 2 Ti", "H*": "H to 1 Si", "Ti*": "Ti to 4 Si and 2 Ti", "HBr*": "no bond to the slab"}, "at_the_top": {"bonds_to_the_slab_Å": {"Ti1–Si(s)": [2.47, 2.47, 2.52, 2.81], "Ti1–Ti(s)": [2.77, 2.77]}, "own_bonds_Å": {"Br2–H3": 1.46}, "bader_charge_e": 0.88, "bader_charges_e": {"Ti1": 0.96, "Br2": -0.19, "H3": 0.11}, "work_function_eV": {"clean": 4.95, "with_it": 4.82}, "d_band_centre_of_the_bonded_atoms_when_clean_eV": 1.01, "largest_move_of_a_slab_atom_Å": 0.19, "wavenumbers_cm-1": "7i 15 39 178 218 232 237 251 2181", "structure_Å": "Ti1 0.00 0.00 0.53; Br2 -3.68 -4.06 3.39; H3 -4.19 -3.71 2.07; Si(s) -0.35 -0.40 -1.94; Ti(s) 2.21 -0.24 -1.11; Ti(s) -0.54 2.16 -1.11; Si(s) 0.53 -2.29 -0.24; Si(s) -2.34 0.20 -0.24; Si(s) 1.82 2.09 0.09"}}, "run_times": ["a search for a fragment's poses with the learned potential PET-MAD (92 atoms): 103 s on 16 vCPUs (AMD EPYC).", "a search for a step's saddles with the learned potential PET-MAD (93 atoms): 1,657 s on 16 vCPUs (Intel Xeon).", "rev-vdW-DF2 search for a saddle and its ends in our DFT code, with the learned potential PET-MAD choosing the steps (93 atoms): 1,546 s on 16 vCPUs (AMD EPYC).", "rev-vdW-DF2 relaxation of a slab in our DFT code (90 atoms): 52 s on 16 vCPUs (Intel Xeon).", "rev-vdW-DF2 single point on a slab in our DFT code, with a search for lower electronic states, 3 runs (90 to 93 atoms): 28 to 1,034 s each on 16 vCPUs (AMD EPYC, Intel Xeon).", "r²SCAN+rVV10 single point on a slab in our DFT code, with a search for lower electronic states, 2 runs (90 to 93 atoms): 339 to 591 s each on 16 vCPUs (AMD EPYC, Intel Xeon).", "optB88-vdW single point on a slab in our DFT code, with a search for lower electronic states, 2 runs (90 to 93 atoms): 64 to 78 s each on 16 vCPUs (AMD EPYC, Intel Xeon).", "RPBE single point on a slab in our DFT code, with a search for lower electronic states, 2 runs (90 to 93 atoms): 72 to 127 s each on 16 vCPUs (Intel Xeon).", "rev-vdW-DF2 force constants of an adsorbate by finite differences in our DFT code (93 atoms): 262 s on 16 vCPUs (AMD EPYC)."]}